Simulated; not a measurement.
{"series": "Responses to fields and strains: HfO2 with 2 Er on cation sites and 1 anion vacancy, in a cell of 32 formula units, as a (111) film", "what_changes": "the strain", "about": "These values are gathered from the members' own records, and the series may have further members that aren't given here. A pair of members is compared in the methods that have both. The methods disagree on it if two put it in opposite orders, each by more than any stated margin, and it's otherwise too close to tell if one is within that margin. Signs are counted likewise. A percentage is null where the mean size is within the margin. Agreement between methods doesn't show that they're right.", "quantities": [{"quantity": "the polar phase's static permittivity normal to the film", "methods_and_checks": ["DFT, for one domain at 0 K, from structures that the learned potential PET-MAD proposed. Each functional has its own relaxations. Against measurements, the static permittivity of stress-free cells in r²SCAN+rVV10 had errors of −31 to +145% (8 values) in HfO2 and its alloys and −11 to +27% (6 values) in ZrO2 and its alloys."], "members": [{"member": "-2%", "r²SCAN+rVV10": 21.0, "r²SCAN": 21.7, "PBEsol": 22.3, "LDA": 21.1}, {"member": "0%", "r²SCAN+rVV10": 20.7, "r²SCAN": 21.4, "PBEsol": 22.1, "LDA": 21.0}, {"member": "2%", "r²SCAN+rVV10": 22.2, "r²SCAN": 23.1, "PBEsol": 23.7, "LDA": 22.6}], "agreement": {"margin": 0.2, "all methods": {"on_each_member's_sign": {"agree": 3, "disagree": 0}, "on_each_pair's_order": {"agree": 2, "disagree": 0, "too_close_to_tell": 1}}, "r²SCAN against r²SCAN+rVV10": {"on_each_member's_sign": {"agree": 3, "disagree": 0}, "on_each_pair's_order": {"agree": 3, "disagree": 0}, "mean_difference": 0.767, "mean_absolute_difference_as_percent_of_the_mean_size": 3.6, "mean_absolute_difference_in_changes_between_members_as_percent_of_their_mean_size": 13.3}, "PBEsol against r²SCAN+rVV10": {"on_each_member's_sign": {"agree": 3, "disagree": 0}, "on_each_pair's_order": {"agree": 2, "disagree": 0, "too_close_to_tell": 1}, "mean_difference": 1.4, "mean_absolute_difference_as_percent_of_the_mean_size": 6.6, "mean_absolute_difference_in_changes_between_members_as_percent_of_their_mean_size": 13.3}, "LDA against r²SCAN+rVV10": {"on_each_member's_sign": {"agree": 3, "disagree": 0}, "on_each_pair's_order": {"agree": 2, "disagree": 0, "too_close_to_tell": 1}, "mean_difference": 0.267, "mean_absolute_difference_as_percent_of_the_mean_size": 1.3, "mean_absolute_difference_in_changes_between_members_as_percent_of_their_mean_size": 20.0}}}, {"quantity": "the polar phase's e33, in C/m²", "methods_and_checks": ["DFT, for one domain at 0 K, from structures that the learned potential PET-MAD proposed. Each functional has its own relaxations. Signs are for an axis along the polarisation, as counted from the fluorite structure. This quantity wasn't checked against measurements in HfO2 or ZrO2."], "members": [{"member": "-2%", "r²SCAN+rVV10": -1.63, "r²SCAN": -1.41, "PBEsol": -1.53, "LDA": -1.77}, {"member": "0%", "r²SCAN+rVV10": -1.27, "r²SCAN": -1.14, "PBEsol": -1.19, "LDA": -1.32}, {"member": "2%", "r²SCAN+rVV10": -1.35, "r²SCAN": -1.47, "PBEsol": -1.28, "LDA": -1.2}], "agreement": {"margin": 0.015, "all methods": {"on_each_member's_sign": {"agree": 3, "disagree": 0}, "on_each_pair's_order": {"agree": 1, "disagree": 2}}, "r²SCAN against r²SCAN+rVV10": {"on_each_member's_sign": {"agree": 3, "disagree": 0}, "on_each_pair's_order": {"agree": 2, "disagree": 1}, "mean_difference": 0.0767, "mean_absolute_difference_as_percent_of_the_mean_size": 11.1, "mean_absolute_difference_in_changes_between_members_as_percent_of_their_mean_size": 94.4}, "PBEsol against r²SCAN+rVV10": {"on_each_member's_sign": {"agree": 3, "disagree": 0}, "on_each_pair's_order": {"agree": 3, "disagree": 0}, "mean_difference": 0.0833, "mean_absolute_difference_as_percent_of_the_mean_size": 5.9, "mean_absolute_difference_in_changes_between_members_as_percent_of_their_mean_size": 8.3}, "LDA against r²SCAN+rVV10": {"on_each_member's_sign": {"agree": 3, "disagree": 0}, "on_each_pair's_order": {"agree": 2, "disagree": 1}, "mean_difference": -0.0133, "mean_absolute_difference_as_percent_of_the_mean_size": 8.0, "mean_absolute_difference_in_changes_between_members_as_percent_of_their_mean_size": 80.6}}}, {"quantity": "the polar phase's d33 with its plane clamped, in pm/V", "methods_and_checks": ["DFT, for one domain at 0 K, from structures that the learned potential PET-MAD proposed. Each functional has its own relaxations. Signs are for an axis along the polarisation, as counted from the fluorite structure. This quantity wasn't checked against measurements in HfO2 or ZrO2."], "members": [{"member": "-2%", "r²SCAN+rVV10": -2.81, "r²SCAN": -3.02, "PBEsol": -2.78, "LDA": -2.43}, {"member": "0%", "r²SCAN+rVV10": -1.72, "r²SCAN": -1.86, "PBEsol": -1.62, "LDA": -1.32}, {"member": "2%", "r²SCAN+rVV10": -0.06, "r²SCAN": -0.24, "PBEsol": 0.29, "LDA": 0.76}], "agreement": {"margin": 0.05, "all methods": {"on_each_member's_sign": {"agree": 2, "disagree": 1}, "on_each_pair's_order": {"agree": 3, "disagree": 0}}, "r²SCAN against r²SCAN+rVV10": {"on_each_member's_sign": {"agree": 3, "disagree": 0}, "on_each_pair's_order": {"agree": 3, "disagree": 0}, "mean_difference": -0.177, "mean_absolute_difference_as_percent_of_the_mean_size": 11.5, "mean_absolute_difference_in_changes_between_members_as_percent_of_their_mean_size": 2.5}, "PBEsol against r²SCAN+rVV10": {"on_each_member's_sign": {"agree": 2, "disagree": 1}, "on_each_pair's_order": {"agree": 3, "disagree": 0}, "mean_difference": 0.16, "mean_absolute_difference_as_percent_of_the_mean_size": 10.5, "mean_absolute_difference_in_changes_between_members_as_percent_of_their_mean_size": 11.6}, "LDA against r²SCAN+rVV10": {"on_each_member's_sign": {"agree": 2, "disagree": 1}, "on_each_pair's_order": {"agree": 3, "disagree": 0}, "mean_difference": 0.533, "mean_absolute_difference_as_percent_of_the_mean_size": 34.9, "mean_absolute_difference_in_changes_between_members_as_percent_of_their_mean_size": 16.0}}}, {"quantity": "the tetragonal phase's static permittivity normal to the film, with its fourfold axis at about 55° to the film's normal", "methods_and_checks": ["DFT, for one domain at 0 K, from structures that the learned potential PET-MAD proposed. Each functional has its own relaxations. Against measurements, the static permittivity of stress-free cells in r²SCAN+rVV10 had errors of −31 to +145% (8 values) in HfO2 and its alloys and −11 to +27% (6 values) in ZrO2 and its alloys."], "members": [{"member": "-2%", "note": "In every method the tetragonal cell has distorted with the cell's own period, and only 38 to 76% of the Hf and Zr that could have eight bonds keep them. That can halve its permittivity.", "r²SCAN+rVV10": 27.9, "r²SCAN": 25.9, "PBEsol": 27.8, "LDA": 42.2}, {"member": "0%", "note": "In every method the tetragonal cell has distorted with the cell's own period, and only 50 to 53% of the Hf and Zr that could have eight bonds keep them. That can halve its permittivity.", "r²SCAN+rVV10": 29.1, "r²SCAN": 31.2, "PBEsol": 31.1, "LDA": 28.9}, {"member": "2%", "note": "In every method the tetragonal cell has distorted with the cell's own period, and only 23 to 30% of the Hf and Zr that could have eight bonds keep them. That can halve its permittivity.", "r²SCAN+rVV10": 24.0, "r²SCAN": 25.2, "PBEsol": 25.1, "LDA": 23.4}], "agreement": {"margin": 0.3, "all methods": {"on_each_member's_sign": {"agree": 3, "disagree": 0}, "on_each_pair's_order": {"agree": 2, "disagree": 1}}, "r²SCAN against r²SCAN+rVV10": {"on_each_member's_sign": {"agree": 3, "disagree": 0}, "on_each_pair's_order": {"agree": 3, "disagree": 0}, "mean_difference": 0.433, "mean_absolute_difference_as_percent_of_the_mean_size": 6.5, "mean_absolute_difference_in_changes_between_members_as_percent_of_their_mean_size": 80.4}, "PBEsol against r²SCAN+rVV10": {"on_each_member's_sign": {"agree": 3, "disagree": 0}, "on_each_pair's_order": {"agree": 3, "disagree": 0}, "mean_difference": 1.0, "mean_absolute_difference_as_percent_of_the_mean_size": 4.0, "mean_absolute_difference_in_changes_between_members_as_percent_of_their_mean_size": 41.2}, "LDA against r²SCAN+rVV10": {"on_each_member's_sign": {"agree": 3, "disagree": 0}, "on_each_pair's_order": {"agree": 2, "disagree": 1}, "mean_difference": 4.5, "mean_absolute_difference_as_percent_of_the_mean_size": 18.6, "mean_absolute_difference_in_changes_between_members_as_percent_of_their_mean_size": 292.2}}}, {"quantity": "the monoclinic phase's static permittivity normal to the film, with its long axis (when stress-free) at about 55° to the film's normal, its twofold axis at about 55° to the film's normal and the normal within its acute angle", "methods_and_checks": ["DFT, for one domain at 0 K, from structures that the learned potential PET-MAD proposed. Each functional has its own relaxations. Against measurements, the static permittivity of stress-free cells in r²SCAN+rVV10 had errors of −31 to +145% (8 values) in HfO2 and its alloys and −11 to +27% (6 values) in ZrO2 and its alloys."], "members": [{"member": "-2%", "note": "In every method the monoclinic cell lies 36 to 42% of the way from the pure phase to the tetragonal phase, so its permittivity can be far from an undistorted one's.", "r²SCAN+rVV10": 21.3, "r²SCAN": 21.2, "PBEsol": 21.9}, {"member": "0%", "note": "In every method the monoclinic cell lies 29 to 34% of the way from the pure phase to the tetragonal phase, so its permittivity can be far from an undistorted one's.", "r²SCAN+rVV10": 21.5, "r²SCAN": 21.9, "PBEsol": 22.0, "LDA": 21.2}], "agreement": {"margin": 0.2, "all methods": {"on_each_member's_sign": {"agree": 2, "disagree": 0}, "on_each_pair's_order": {"agree": 0, "disagree": 0, "too_close_to_tell": 1}}, "r²SCAN against r²SCAN+rVV10": {"on_each_member's_sign": {"agree": 2, "disagree": 0}, "on_each_pair's_order": {"agree": 0, "disagree": 0, "too_close_to_tell": 1}, "mean_difference": 0.15, "mean_absolute_difference_as_percent_of_the_mean_size": 1.2, "mean_absolute_difference_in_changes_between_members_as_percent_of_their_mean_size": null}, "PBEsol against r²SCAN+rVV10": {"on_each_member's_sign": {"agree": 2, "disagree": 0}, "on_each_pair's_order": {"agree": 0, "disagree": 0, "too_close_to_tell": 1}, "mean_difference": 0.55, "mean_absolute_difference_as_percent_of_the_mean_size": 2.6, "mean_absolute_difference_in_changes_between_members_as_percent_of_their_mean_size": null}}}]}